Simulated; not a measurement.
{"subject": "Diffusion of one Nb adatom on bare anatase TiO₂(101)", "series": ["Adatoms on bare anatase TiO₂(101), in which the adatom changes", "Nb adatoms on bare faces of compounds and semiconductors, in which the substrate changes"], "substrate": "The cell has Ti₄₈O₉₆ and one adatom, in 11.33 × 10.25 Å at 90°, and is 28.3 Å high. The slab was cut from the bulk crystal, with 4 corrugated layers, of which the lowest is held. Its back is bare. Its lattice constants are r²SCAN+rVV10's. The clean slab was relaxed in each semilocal method, also from one random shake, which found nothing lower by over 0.02 eV.", "method": {"r²SCAN+rVV10": "Plane-wave PAW in the DFT code, with a cutoff of 570 eV (the middle of a smooth one), 2 × 2 k-points shifted off Γ, Gaussian smearing of 0.01 eV extrapolated to zero, and a dipole correction. Spin is collinear, with a free moment. Each site and saddle is converged to 0.03 eV/Å on DFT's own forces, and each saddle's DFT curvature along its path is negative or nearly zero, unless a doubt says otherwise. Forces had an SCF tolerance of 1e-6 eV an atom, which is looser than the default. Each energy had the default, and the program's search for lower electronic states.", "rev-vdW-DF2": "Converged in the same way in the same cell, with a cutoff of 510 eV. Its points began at r²SCAN+rVV10's, and it had no search of its own for other sites or paths.", "PBEsol": "Converged in the same way in the same cell, with a cutoff of 510 eV. Its points began at r²SCAN+rVV10's, and it had no search of its own for other sites or paths.", "HSE06+D3(BJ)": "Single points on r²SCAN+rVV10's structures, at 510 eV, with the search for lower electronic states. D3 has its published weights, under which its coefficients can jump along a path, so the barriers are HSE06's without it. Only each route's highest saddle was repeated.", "search": "The learned potential PET-MAD-S v1.6.0, corrected to this case's 306 r²SCAN+rVV10 points, proposed the structures. From 14 unlike places it found 4 sites and traced 8 paths between sites. Exchange with the surface's atoms isn't covered. Every energy here is DFT's, but which sites a saddle joins, and the stability of each point in other directions, rest on that corrected potential. Further rounds let routes stop at minima beneath the surface that lie above the lowest site, but DFT converged no lower route, so the sites and routes are the earlier rounds'.", "left_out": "The energies have no zero-point or thermal part, and no spin–orbit coupling. The cell is neutral, and the surface has no defects but those named."}, "known_errors": ["Against 87 measured barriers on flat faces, mostly of metals, r²SCAN+rVV10's median error is 26% (0.08 eV), more often too high than too low, which misses our mark of 20%. Between cases that share an adatom or a substrate and differ by over 0.1 eV, it has the right order in 169 of 186 pairs, with a mean error of 47% of the mean difference. The measurements have errors too, and those of different laboratories sometimes differ severalfold. Only 9 of them aren't on metals (Ge(001), Si(001), TiO2(110), graphene), and there the median error is 31% (0.09 eV), or 26% in PBEsol.", "Against 26 measured adsorption energies of metal atoms, nearly all on metals, r²SCAN+rVV10's median error is 26% (0.53 eV; always guessing the measured median gives 15%), and it binds too strongly in 21. That misses our mark of 10%.", "A harder search from other starts, begun on another potential, was made for 19 random cases of this sort (4 slower ones, on the less symmetric faces above all, had not ended, and may do worse). It changed 1 of 18 barriers by over 0.03 eV (+0.12 eV), and 3 more had a value in only one of the searches. Rearranged structures are only met by chance, and it met one over 0.1 eV below the usual search's lowest in 4 of those cases. In one its lowest site was 0.1 eV (3%) lower.", "Thicker or wider slabs of this sort weren't tried with an adatom."], "meanings": "An adsorption energy is from the clean slab and the free atom, and is negative where the atom binds. A barrier for hopping is the highest saddle on the lowest route that was found from the adatom's lowest site to a copy of it, less that site's energy. A structure counts as rearranged, and not as a site, if an atom of the slab has left its place, or if the adatom lies over 2 Å below where it would touch the slab from above (by covalent radii).", "doubts": ["Some of these results are doubtful; see the notes after them."], "energies_eV": {"barrier for hopping, in the easiest direction": {"r²SCAN+rVV10": 1.356, "HSE06": 0.897}, "adsorption energy": {"r²SCAN+rVV10": -4.705, "rev-vdW-DF2": -5.158, "PBEsol": -5.445, "HSE06+D3(BJ)": -4.094}, "adsorption energy in the rearranged structure": {"r²SCAN+rVV10": -6.075}}, "not_found": ["The barrier for hopping in any other direction isn't given in r²SCAN+rVV10, as an earlier round of the search had converged a lower route, and which is right wasn't settled.", "The barrier for hopping in any other direction isn't given in rev-vdW-DF2, as an earlier round of the search had converged a lower route, and which is right wasn't settled.", "The barrier for hopping in any other direction isn't given in PBEsol, as an earlier round of the search had converged a lower route, and which is right wasn't settled.", "The barrier for hopping in any other direction isn't given in HSE06, as an earlier round of the search had converged a lower route, and which is right wasn't settled.", "The barrier for hopping in the easiest direction isn't given in rev-vdW-DF2 and PBEsol, as another site is lower there, from which no route was traced."], "agreement_between_methods": ["The barrier for hopping spans 0.459 eV among these 2 methods, or 41% of their mean size.", "The adsorption energy spans 1.351 eV among these 4 methods, or 28% of their mean size.", "They agree on the sign of each energy that more than one of them gives."], "routes_in_r²SCAN+rVV10": {"barrier for hopping, in the easiest direction": "The route runs along [010]. On the corrected potential the route has 1 move, of 3.8 Å, and advances by (-3.8, 0.0) Å."}, "sites_and_saddles_in_r²SCAN+rVV10": {"lowest site": {"nearest_neighbours_A": "2 O at 1.95, 1 O at 2.05, 1 O at 2.94, 1 Ti at 3.00, 1 Ti at 3.01, 1 Ti at 3.28", "height_over_the_clean_slab's_outermost_atom_A": 0.58, "most_displaced_atom_of_the_slab": "O, by 0.21 Å", "adatom's_Bader_charge_e": 1.59, "adatom's_Hirshfeld_moment_muB": 2.0, "cell's_moment_muB": 3.0, "highest_filled_and_lowest_empty_level_at_the_sampled_k_points_from_the_vacuum_eV": {"r²SCAN+rVV10": [-3.98, -3.82], "HSE06+D3(BJ)": [-3.87, -3.59]}, "atoms_around_the_adatom_A": "Nb 0.00 0.00 0.00; O -1.78 -0.66 -0.42; O 1.79 -0.66 -0.42; O 0.00 0.85 -1.86; O 0.00 -2.68 -1.21; Ti -1.98 0.63 -2.17; Ti 1.98 0.63 -2.17; Ti 0.00 2.97 -1.39; O -1.89 2.41 -1.26; O 1.89 2.41 -1.26; Ti -1.93 -2.27 -1.49; Ti 1.93 -2.27 -1.49; O -1.91 -1.23 -2.94; O 1.91 -1.23 -2.94"}, "saddle of the hop in the easiest direction": {"energy_over_the_lowest_site_eV": 1.356, "nearest_neighbours_A": "1 O at 1.95, 1 O at 2.11, 1 O at 2.17, 1 Ti at 2.56, 1 Ti at 2.86", "height_over_the_clean_slab's_outermost_atom_A": 0.69, "most_displaced_atom_of_the_slab": "O, by 0.33 Å", "adatom's_Bader_charge_e": 1.42, "adatom's_Hirshfeld_moment_muB": 1.82, "cell's_moment_muB": 1.0, "highest_filled_and_lowest_empty_level_at_the_sampled_k_points_from_the_vacuum_eV": {"HSE06+D3(BJ)": [-3.44, -3.24]}, "adatom's_rough_share_of_the_motion_along_the_path": 0.78, "atoms_around_the_adatom_A": "Nb 0.00 0.00 0.00; O -0.96 -1.61 -0.55; O 0.76 0.13 -1.96; O -1.01 1.62 -1.03; Ti -1.18 -0.37 -2.24; Ti 0.82 2.21 -1.61; O 2.53 -1.41 -0.64; O 2.68 1.62 -1.36; Ti 2.71 -0.21 -2.14; O -2.95 0.13 -1.97; Ti -1.14 -3.12 -1.60; O 0.80 -3.52 -1.42; Ti -2.95 2.12 -1.49; O -1.18 -2.12 -3.10; O 0.88 3.77 -0.74"}, "saddle of the hop in another direction, whose barrier isn't given": {"nearest_neighbours_A": "1 O at 2.05, 1 Ti at 2.59, 1 O at 2.64, 1 O at 2.81, 1 Ti at 2.99", "height_over_the_clean_slab's_outermost_atom_A": 0.96, "most_displaced_atom_of_the_slab": "O, by 0.36 Å", "adatom's_Bader_charge_e": 0.88, "adatom's_Hirshfeld_moment_muB": 2.58, "cell's_moment_muB": 3.0, "highest_filled_and_lowest_empty_level_at_the_sampled_k_points_from_the_vacuum_eV": {"r²SCAN+rVV10": [-4.29, -3.91], "HSE06+D3(BJ)": [-4.7, -3.47]}, "adatom's_rough_share_of_the_motion_along_the_path": 0.85, "atoms_around_the_adatom_A": "Nb 0.00 0.00 0.00; O 0.46 0.35 -1.97; Ti -1.62 0.61 -1.92; O -1.23 2.19 -0.81; O 0.41 -2.63 -0.90; Ti 0.46 -1.57 -2.49; O -1.50 -1.25 -2.45; Ti 2.40 0.78 -1.89; O 2.31 2.35 -0.97; O 2.33 -1.22 -2.33; O -3.43 0.18 -1.58; O -1.44 1.88 -3.30"}, "other site 1": {"energy_over_the_lowest_site_eV": 0.071, "nearest_neighbours_A": "1 O at 1.94, 1 O at 2.03, 1 O at 2.04, 1 O at 2.07, 1 Ti at 2.54, 1 Ti at 3.00, 1 Ti at 3.03", "height_over_the_clean_slab's_outermost_atom_A": 0.37, "most_displaced_atom_of_the_slab": "O, by 0.52 Å", "adatom's_Bader_charge_e": 1.78, "adatom's_Hirshfeld_moment_muB": 0.77, "cell's_moment_muB": 1.0, "highest_filled_and_lowest_empty_level_at_the_sampled_k_points_from_the_vacuum_eV": {"r²SCAN+rVV10": [-4.09, -3.93]}, "atoms_around_the_adatom_A": "Nb 0.00 0.00 0.00; O 1.90 0.33 -0.23; O -0.16 1.54 -1.31; O -0.35 -1.88 -0.70; O -2.05 0.12 -0.30; Ti 1.66 -1.43 -1.27; Ti -2.26 -1.50 -1.28; Ti 1.84 1.45 -1.94; Ti -2.16 1.39 -1.90; O 1.63 -0.41 -2.74; O -2.15 -0.49 -2.74; O 1.71 3.22 -1.12; Ti -0.19 3.71 -1.19; O -2.07 3.17 -1.11; O 1.60 -3.36 -1.73; O 3.56 -1.93 -1.00"}, "rearranged structure": {"energy_over_the_lowest_site_eV": -1.37, "place": "beneath the surface", "nearest_neighbours_A": "1 O at 1.94, 1 O at 1.97, 2 O at 1.98, 1 O at 2.20, 1 Ti at 2.57, 1 Ti at 3.03", "height_over_the_clean_slab's_outermost_atom_A": -0.63, "most_displaced_atom_of_the_slab": "Ti, by 2.38 Å, with its neighbours 2 O at 1.92, 1 O at 2.01, 1 O at 2.03, 1 O at 2.04, 1 Nb at 2.57, 3 Ti at 2.94, 2 Ti at 2.97 Å", "adatom's_Bader_charge_e": 2.32, "adatom's_Hirshfeld_moment_muB": 0.02, "cell's_moment_muB": 1.0, "highest_filled_and_lowest_empty_level_at_the_sampled_k_points_from_the_vacuum_eV": {"r²SCAN+rVV10": [-4.54, -4.43]}, "atoms_around_the_adatom_A": "Nb 0.00 0.00 0.00; O 0.00 1.83 0.64; O 0.00 0.88 -1.76; O -1.90 -0.51 0.15; O 1.90 -0.51 0.15; O 0.00 -2.11 -0.61; Ti 0.00 -1.04 -2.35; Ti 0.00 2.93 -0.80; Ti -1.98 -2.41 -0.61; Ti 1.98 -2.41 -0.61; O -1.74 -1.76 -2.70; O 1.74 -1.76 -2.70; Ti -3.80 0.06 -0.19; Ti 3.81 0.06 -0.19; O 1.90 3.20 -0.80; O -1.90 3.20 -0.80; Ti 0.00 1.58 -3.68; O -1.98 -3.59 0.76; O 1.98 -3.59 0.76; O -3.78 1.64 0.66; O 3.78 1.64 0.66"}}, "clean_surface": {"band_edges_on_a_Γ_centred_2x2_mesh_from_the_vacuum_eV": {"r²SCAN+rVV10": [-7.74, -4.99], "HSE06+D3(BJ)": [-8.47, -4.58]}, "the_same_at_the_k_points_of_the_adatom's_runs,_which_can_miss_the_edges": {"r²SCAN+rVV10": [-7.77, -4.86], "HSE06+D3(BJ)": [-8.5, -4.44]}}, "free_atom": {"moment_muB": {"r²SCAN+rVV10": 5.0, "rev-vdW-DF2": 5.0, "PBEsol": 5.0, "HSE06+D3(BJ)": 5.0}, "has_fractional_occupations_in": ["rev-vdW-DF2", "PBEsol"]}, "notes_on_the_results": {"doubts": ["The search in r²SCAN+rVV10 ended with a site or path that DFT hadn't converged and that might change a barrier.", "The search met a structure in which the atom has gone beneath the surface, or displaced or reacted with its atoms, and which is 1.37 eV lower in r²SCAN+rVV10. So any barriers are those of a metastable adatom, and the barrier to that structure, which wasn't calculated, may be lower.", "In r²SCAN+rVV10 a path between sites that is lower than the hop leads down into a rearranged structure, on the corrected potential. It wasn't counted as a hop, so the atom may well sink or react before it hops, and no rates are given.", "For the rearranged structure, the program warned in r²SCAN+rVV10 that it couldn't confirm the electronic state as the lowest.", "For the lowest site and saddle of the hop in the easiest direction, the program warned in HSE06+D3(BJ) that the gap may close between the k-points.", "For the lowest site, the program warned in HSE06+D3(BJ) that it couldn't confirm the electronic state as the lowest.", "In r²SCAN+rVV10, rev-vdW-DF2, PBEsol and HSE06+D3(BJ) the spin differs between a site and its saddle. The barrier assumes that it changes freely, and a crossing of the two states elsewhere on the path could lie higher."]}, "run_times": ["r²SCAN+rVV10 relaxation of a clean slab (144 atoms): 575 s on 16 vCPUs (Intel Xeon).", "search for sites and paths on the learned potential PET-MAD-S v1.6.0 (145 atoms): 1,284 s on 16 vCPUs (AMD EPYC).", "r²SCAN+rVV10 single points that steer the search in the DFT code, 13 runs (145 atoms): 432 to 1,376 s each on 16 vCPUs (AMD EPYC, AMD EPYC 9755, Intel Xeon).", "search for sites and paths on the learned potential PET-MAD-S v1.6.0, corrected to the DFT points so far, 19 runs (145 atoms): 2,058 to 13,006 s each on 16 vCPUs (AMD EPYC, Intel Xeon).", "r²SCAN+rVV10 points that settle a minimum, and its search for lower states, in the DFT code, 3 runs (145 atoms): 2,109 to 5,228 s each on 16 vCPUs (AMD EPYC, Intel Xeon).", "r²SCAN+rVV10 points that settle a saddle, and its search for lower states, in the DFT code, 5 runs (145 atoms): 1,542 to 3,769 s each on 16 vCPUs (Intel Xeon).", "r²SCAN+rVV10 single points that steer the search in the DFT code, 7 runs (145 atoms): 18 to 35 s each on one H100.", "r²SCAN+rVV10 points that settle a minimum, and its search for lower states, in the DFT code, 5 runs (145 atoms): 74 to 123 s each on one H100.", "r²SCAN+rVV10 points that settle a saddle, and its search for lower states, in the DFT code, 26 runs (145 atoms): 71 to 355 s each on one H100.", "r²SCAN+rVV10 single point of a clean slab, with the search for lower states, in the DFT code (144 atoms): 631 s on 16 vCPUs (Intel Xeon).", "r²SCAN+rVV10 states of a free atom in the DFT code (1 atoms): 95 s on 8 vCPUs (AMD EPYC).", "r²SCAN+rVV10 single point of a clean slab, for its band edges, in the DFT code (144 atoms): 10 s on one H200.", "r²SCAN+rVV10 single points for the adatom's vibrations in the DFT code, 3 runs (145 atoms): 41 to 45 s each on one H100.", "rev-vdW-DF2 relaxation of a clean slab, 2 runs (144 atoms): 95 to 493 s each on 16 vCPUs (AMD EPYC 9755, Intel Xeon).", "rev-vdW-DF2 single point of a clean slab, with the search for lower states, in the DFT code (144 atoms): 409 s on 16 vCPUs (Intel Xeon).", "rev-vdW-DF2 states of a free atom in the DFT code (1 atoms): 48 s on 8 vCPUs (AMD EPYC).", "rev-vdW-DF2 points that settle a minimum, and its search for lower states, in the DFT code, 2 runs (145 atoms): 130 to 141 s each on one H100.", "rev-vdW-DF2 points that settle a saddle, and its search for lower states, in the DFT code, 2 runs (145 atoms): 100 to 160 s each on one H100.", "PBEsol relaxation of a clean slab, 2 runs (144 atoms): 51 to 389 s each on 16 vCPUs (AMD EPYC 9755).", "PBEsol single point of a clean slab, with the search for lower states, in the DFT code (144 atoms): 182 s on 16 vCPUs (Intel Xeon 6975P-C).", "PBEsol states of a free atom in the DFT code (1 atoms): 17 s on 8 vCPUs (AMD EPYC).", "PBEsol points that settle a minimum, and its search for lower states, in the DFT code, 2 runs (145 atoms): 55 to 123 s each on one H100.", "PBEsol points that settle a saddle, and its search for lower states, in the DFT code, 2 runs (145 atoms): 106 to 201 s each on one H100.", "HSE06+D3(BJ) single point of a clean slab, with the search for lower states, in the DFT code (144 atoms): 79 s on one H100.", "HSE06+D3(BJ) states of a free atom in the DFT code (1 atoms): 251 s on 8 vCPUs (AMD EPYC).", "HSE06+D3(BJ) single point of a clean slab, for its band edges, in the DFT code (144 atoms): 15 s on one H100.", "HSE06+D3(BJ) single points, with the search for lower states, in the DFT code (145 atoms): 456 s on one H100."]}